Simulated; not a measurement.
{"material": "amorphous SiO₂/largely crystalline HfO₂ with an oxide layer of 75% Ho and 25% U", "family": "dipole layers between amorphous silica and largely crystalline hafnia", "design": {"dopant": "U", "codopant": "Ho", "share": 75}, "added_cations_1e14_per_cm2": {"Ho": 5.44, "U": 1.81}, "method": "Learned potentials made this structure. NEP89 quenched the two films, and PET-MAD relaxed them, and then, with every mass set to 25 u, melted the middle of the stack at 5000 K, held it at 3200 K for 4.5 ps, cooled it to 1400 K in 9 ps and then to 100 K, and relaxed it. r²SCAN in our DFT code at 500 eV (PAW, Γ point, dipole correction) then relaxed it for up to 12 steps, towards 0.12 eV/Å. Atoms tagged 0 stayed where the potentials put them, and those tagged 2 moved as one body. The undoped stacks' and crystalline oxides' values were calculated beforehand in our DFT code, with the same PAW files. A threshold shift is the vacuum step of a blank, which is the same stack with a layer of HfO₂, less this stack's. The learned potential is poor for open 4f shells, so it melted Y in place of Ho, and only the DFT relaxation tells the two apart. There Ho is trivalent, with its 4f electrons held in the core, so their levels are left out of the gap.", "check_against_measurements": "This method missed its check: for six elements, differences between mean shifts were 0.32 V off, where 0.25 was allowed and predicting no change gives 0.44. That supports a large change's direction, and not its size. The other quantities are unchecked. No measured shift was compared for Ho. No measured shift was compared for U.", "limits": "There is no silicon channel, gate metal or fixed charge, and the layer was put at the interface by hand. The potentials have no explicit long-range electrostatics. PET-MAD's energies favour large dipoles more than r²SCAN's do, so it probably exaggerates differences between layers. The slab's free faces can set its gap. The melt's height is fixed by an assumed volume for each oxide, which the added thickness mostly repeats.", "note": "This is one small glass. Its step scatters from glass to glass by 0.6 to 1.2 V, depending on the layer, so only the mean of many is a prediction. A state's shares are as our DFT code divides it among the atoms, and another division would give other shares.", "caution": "Some of these results are doubtful; see the notes after them.", "zero_of_the_shifts": "The blank only adds HfO₂ to HfO₂, which should shift nothing, yet its vacuum step lies 0.26 ± 0.05 V from that of the stack with no layer, for an unknown cause. So the zero of these shifts is unsure by about that much, and those from the blank were mostly more negative than the measured ones. This layer's mean shift is negative from the blank and positive from the stack with no layer, so the calculation doesn't show which way it moves a threshold.", "threshold_shift_of_all_cells_V": {"mean": -0.225, "standard_error": 0.073, "cells": 126, "mean_from_the_stack_with_no_layer": 0.042}, "r2SCAN": {"vacuum_step_hafnia_less_silica_eV": -0.948, "slab_gap_eV": 1.994, "highest_filled_state_shares": {"O": 0.95, "Si": 0.0, "Hf": 0.04, "Ho": 0.0, "U": 0.0}, "lowest_empty_state_shares": {"O": 0.09, "Si": 0.0, "Hf": 0.0, "Ho": 0.0, "U": 0.9}, "threshold_shift_V": -0.02, "largest_force_left_eV_per_angstrom": 0.116, "dopants": {"Ho": {"effective_coordination_number": 5.44, "oxygen_bond_angstrom": 2.237, "share_of_its_oxygens_on_Si": 0.22, "share_of_its_oxygens_on_Hf": 0.67}, "U": {"effective_coordination_number": 4.28, "oxygen_bond_angstrom": 1.997, "share_of_its_oxygens_on_Si": 0.0, "share_of_its_oxygens_on_Hf": 0.56}}, "Si_O_Si_bridges": 43, "oxygens_on_one_Si": 10, "O_O_bonds": 0}, "structure_from_the_learned_potentials": {"cell_angstrom": [10.5, 10.5, 30.0], "elements": "O O O Si O O Si O O Si Si Si O O Si Si O Si O Si O Si Si Si O O Si O Si O O O Si Si O O Si O O Si O O Si O O O O O O O O O O Si O Si Si O O Si O O O O O O O O Si O O O O Hf Hf O O O O O O O O Hf Hf O O Hf O O O Hf O O O O Hf Hf O O O O Hf O Hf O O O Hf O Hf Hf O O O O O Hf Hf Hf O O O Hf Hf O O Hf O Hf O O O Hf O Hf O O O O Hf O Hf O O O O Ho U O O O Ho O Ho O O O Ho O O Ho O U Ho O O", "tags": "01101111001111000100001000001101110101111011110100001100111001111000101021211221222121121211111111222211122221221211122112212211122222112112221111111111111111111111111", "positions_angstrom": [[9.99, 1.163, 5.656], [6.575, 1.186, 11.378], [2.36, 9.51, 16.976], [6.334, 0.602, 7.446], [10.157, 8.302, 9.614], [4.496, 4.259, 14.99], [9.28, 3.618, 11.104], [10.039, 8.087, 12.169], [8.33, 4.993, 8.149], [7.31, 4.896, 9.413], [0.972, 3.11, 9.173], [4.558, 8.606, 10.242], [8.485, 9.92, 10.913], [10.456, 4.033, 10.035], [10.016, 8.405, 8.037], [2.273, 7.023, 7.266], [2.165, 5.665, 6.368], [7.254, 5.143, 12.21], [5.89, 4.426, 8.732], [10.462, 2.546, 6.445], [2.137, 4.033, 8.437], [7.879, 7.685, 6.223], [2.926, 3.298, 11.378], [8.198, 4.75, 6.532], [9.816, 9.944, 7.536], [5.176, 10.099, 6.894], [4.969, 8.501, 7.116], [7.59, 0.715, 6.428], [5.722, 2.214, 12.306], [6.956, 5.825, 10.712], [8.616, 7.689, 7.66], [4.327, 2.487, 11.566], [1.0, 7.392, 12.51], [9.916, 9.166, 10.954], [2.608, 6.528, 8.791], [7.933, 3.553, 10.168], [9.007, 10.452, 6.211], [9.77, 1.174, 15.25], [3.332, 4.725, 10.71], [6.989, 10.377, 10.473], [2.389, 0.694, 12.709], [3.49, 7.952, 6.672], [2.721, 0.637, 17.037], [8.855, 4.818, 12.168], [0.675, 10.193, 11.078], [10.281, 2.123, 20.744], [8.546, 9.016, 5.459], [0.972, 6.548, 13.856], [6.987, 0.029, 8.811], [0.841, 7.789, 7.315], [8.214, 6.169, 5.689], [1.482, 3.083, 6.084], [4.079, 7.197, 10.881], [5.33, 0.593, 15.155], [6.249, 7.796, 6.378], [5.566, 3.624, 7.333], [2.86, 6.23, 10.371], [6.76, 6.017, 13.462], [1.931, 2.434, 10.345], [2.477, 4.132, 6.853], [10.492, 2.224, 8.028], [10.037, 5.16, 16.882], [5.92, 9.217, 10.891], [3.335, 9.674, 10.545], [2.191, 3.582, 12.798], [5.664, 2.043, 7.646], [4.088, 3.887, 6.705], [4.992, 8.235, 8.705], [2.198, 9.957, 11.727], [6.736, 4.058, 6.285], [1.51, 6.521, 11.22], [9.41, 3.754, 6.102], [3.632, 0.361, 22.527], [8.556, 10.489, 16.509], [2.219, 5.618, 23.012], [10.26, 5.452, 20.287], [2.476, 9.28, 20.717], [8.84, 2.119, 24.492], [8.842, 9.115, 24.493], [2.464, 5.757, 20.956], [1.104, 0.368, 22.727], [6.355, 3.87, 22.727], [0.782, 9.119, 24.539], [6.428, 9.017, 19.146], [10.136, 0.368, 24.119], [2.344, 3.907, 18.837], [4.862, 5.922, 19.82], [2.22, 9.118, 23.012], [6.467, 3.68, 12.573], [8.841, 5.62, 24.494], [10.417, 3.498, 18.621], [9.09, 3.802, 20.424], [4.991, 8.963, 20.537], [5.236, 9.62, 14.591], [7.646, 3.83, 19.074], [6.874, 5.925, 16.268], [4.02, 0.395, 20.363], [9.178, 0.303, 20.413], [8.883, 7.362, 22.534], [3.59, 9.116, 24.485], [8.884, 0.364, 22.536], [0.781, 2.119, 24.54], [1.31, 2.113, 19.286], [7.683, 9.091, 20.839], [0.956, 5.38, 18.444], [6.356, 0.37, 22.726], [3.63, 3.865, 22.529], [1.102, 3.868, 22.724], [4.883, 7.368, 24.114], [5.925, 3.465, 17.315], [7.472, 9.119, 23.02], [2.218, 2.119, 23.012], [7.756, 5.648, 20.92], [6.029, 2.118, 24.54], [5.135, 2.274, 20.089], [5.462, 0.231, 18.806], [0.223, 0.399, 19.026], [4.883, 0.367, 24.112], [10.136, 3.868, 24.118], [6.666, 1.977, 18.788], [10.35, 7.192, 18.592], [1.105, 7.367, 22.726], [6.356, 7.37, 22.729], [3.57, 7.394, 20.437], [4.883, 3.868, 24.113], [6.03, 5.618, 24.541], [10.031, 9.199, 17.12], [3.345, 7.67, 16.914], [8.139, 3.638, 15.18], [7.47, 2.119, 23.019], [3.588, 2.116, 24.482], [3.59, 5.619, 24.484], [0.783, 5.617, 24.538], [10.135, 7.367, 24.118], [3.975, 6.995, 15.181], [9.06, 7.164, 20.386], [3.632, 7.364, 22.527], [7.737, 1.846, 20.66], [10.189, 8.924, 20.459], [8.88, 3.866, 22.536], [7.471, 5.619, 23.021], [6.03, 9.12, 24.54], [0.846, 8.983, 18.778], [0.756, 3.534, 15.023], [5.542, 1.742, 13.904], [7.77, 7.367, 18.708], [6.632, 0.885, 16.105], [0.751, 1.92, 13.292], [6.302, 3.987, 15.277], [3.948, 0.983, 16.028], [2.566, 1.999, 20.889], [8.638, 2.049, 17.391], [3.838, 4.028, 20.374], [7.783, 8.755, 15.806], [9.037, 7.201, 16.784], [2.082, 8.606, 12.632], [1.476, 1.703, 16.992], [9.702, 2.337, 11.937], [2.387, 5.233, 14.683], [2.368, 7.471, 18.791], [7.948, 10.498, 18.609], [6.052, 7.653, 14.823], [5.117, 7.896, 17.82], [10.001, 2.98, 16.386], [6.469, 5.537, 18.471], [2.947, 0.792, 18.67], [2.126, 5.979, 16.788]]}, "structure_after_r2SCAN": {"cell_angstrom": [10.5, 10.5, 30.0], "elements": "O O O Si O O Si O O Si Si Si O O Si Si O Si O Si O Si Si Si O O Si O Si O O O Si Si O O Si O O Si O O Si O O O O O O O O O O Si O Si Si O O Si O O O O O O O O Si O O O O Hf Hf O O O O O O O O Hf Hf O O Hf O O O Hf O O O O Hf Hf O O O O Hf O Hf O O O Hf O Hf Hf O O O O O Hf Hf Hf O O O Hf Hf O O Hf O Hf O O O Hf O Hf O O O O Hf O Hf O O O O Ho U O O O Ho O Ho O O O Ho O O Ho O U Ho O O", "tags": "01101111001111000100001000001101110101111011110100001100111001111000101021211221222121121211111111222211122221221211122112212211122222112112221111111111111111111111111", "positions_angstrom": [[9.99, 1.163, 5.656], [6.728, 1.168, 11.248], [2.49, 9.292, 16.19], [6.334, 0.602, 7.446], [10.271, 8.335, 9.603], [4.564, 4.2, 14.688], [9.318, 3.574, 11.004], [10.059, 8.006, 12.127], [8.33, 4.993, 8.149], [7.31, 4.896, 9.413], [0.976, 3.091, 9.13], [4.589, 8.541, 10.243], [8.513, 9.822, 10.886], [10.498, 4.058, 9.977], [10.016, 8.405, 8.037], [2.273, 7.023, 7.266], [2.165, 5.665, 6.368], [7.344, 5.115, 12.079], [5.89, 4.426, 8.732], [10.462, 2.546, 6.445], [2.137, 4.033, 8.437], [7.879, 7.685, 6.223], [3.045, 3.203, 11.167], [8.198, 4.75, 6.532], [9.816, 9.944, 7.536], [5.176, 10.099, 6.894], [4.969, 8.501, 7.116], [7.59, 0.715, 6.428], [5.811, 2.192, 12.066], [7.05, 5.894, 10.647], [8.616, 7.689, 7.66], [4.44, 2.382, 11.263], [0.992, 7.316, 12.539], [9.962, 9.135, 10.965], [2.608, 6.528, 8.791], [7.938, 3.547, 10.12], [9.007, 10.452, 6.211], [9.964, 1.012, 14.685], [3.422, 4.658, 10.562], [7.035, 10.306, 10.434], [2.626, 0.584, 12.639], [3.49, 7.952, 6.672], [2.838, 0.382, 16.407], [8.934, 4.763, 12.087], [0.7, 10.185, 11.223], [10.467, 1.815, 20.114], [8.546, 9.016, 5.459], [0.843, 6.519, 13.911], [6.987, 0.029, 8.811], [0.841, 7.789, 7.315], [8.214, 6.169, 5.689], [1.482, 3.083, 6.084], [4.146, 7.115, 10.868], [5.541, 0.481, 14.793], [6.249, 7.796, 6.378], [5.566, 3.624, 7.333], [2.911, 6.175, 10.353], [6.838, 5.923, 13.339], [1.948, 2.342, 10.24], [2.477, 4.132, 6.853], [10.492, 2.224, 8.028], [10.208, 4.902, 16.399], [5.932, 9.194, 10.881], [3.305, 9.535, 10.484], [2.346, 3.438, 12.592], [5.664, 2.043, 7.646], [4.088, 3.887, 6.705], [4.992, 8.235, 8.705], [2.281, 9.839, 11.738], [6.736, 4.058, 6.285], [1.619, 6.366, 11.339], [9.41, 3.754, 6.102], [3.773, 0.055, 21.811], [8.861, 10.225, 15.953], [2.36, 5.312, 22.296], [10.391, 5.194, 19.693], [2.589, 8.957, 20.086], [8.981, 1.814, 23.775], [8.983, 8.809, 23.776], [2.556, 5.443, 20.136], [1.245, 0.063, 22.01], [6.496, 3.564, 22.011], [0.923, 8.813, 23.822], [6.627, 8.742, 18.393], [10.277, 0.062, 23.403], [2.58, 3.55, 18.167], [5.013, 5.662, 19.116], [2.361, 8.812, 22.296], [6.481, 3.682, 12.334], [8.982, 5.314, 23.778], [10.656, 3.26, 18.073], [9.29, 3.48, 19.755], [5.144, 8.643, 19.751], [5.52, 9.551, 14.13], [7.914, 3.492, 18.364], [7.03, 5.666, 15.875], [4.23, 0.12, 19.684], [9.315, 0.03, 19.738], [9.024, 7.057, 21.818], [3.731, 8.81, 23.769], [9.025, 0.058, 21.819], [0.922, 1.813, 23.823], [1.489, 1.8, 18.661], [7.816, 8.791, 20.136], [1.255, 5.113, 18.018], [6.497, 0.065, 22.01], [3.771, 3.559, 21.812], [1.243, 3.562, 22.008], [5.024, 7.062, 23.397], [5.956, 3.273, 16.898], [7.613, 8.813, 22.303], [2.359, 1.813, 22.295], [7.864, 5.381, 20.162], [6.17, 1.812, 23.824], [5.306, 1.952, 19.436], [5.638, -0.045, 18.138], [0.359, 0.129, 18.368], [5.024, 0.061, 23.396], [10.277, 3.562, 23.402], [6.809, 1.694, 18.041], [10.629, 6.955, 17.997], [1.246, 7.062, 22.009], [6.498, 7.064, 22.012], [3.753, 7.108, 19.768], [5.024, 3.562, 23.396], [6.171, 5.312, 23.824], [10.292, 8.943, 16.498], [3.437, 7.482, 16.219], [8.184, 3.423, 14.806], [7.611, 1.813, 22.302], [3.729, 1.81, 23.766], [3.731, 5.314, 23.767], [0.924, 5.311, 23.822], [10.276, 7.061, 23.402], [3.98, 6.828, 14.476], [9.24, 6.924, 19.7], [3.773, 7.058, 21.811], [7.9, 1.57, 19.979], [10.343, 8.674, 19.847], [9.022, 3.561, 21.819], [7.612, 5.313, 22.304], [6.171, 8.814, 23.824], [1.087, 8.754, 18.258], [0.821, 3.425, 14.534], [5.674, 1.73, 13.645], [8.009, 7.126, 18.012], [6.817, 0.766, 15.785], [0.859, 1.742, 12.94], [6.366, 3.888, 14.892], [4.146, 0.839, 15.589], [2.773, 1.716, 20.205], [8.923, 1.717, 16.909], [4.059, 3.717, 19.66], [8.014, 8.538, 15.296], [9.391, 6.966, 16.112], [2.091, 8.51, 12.643], [1.631, 1.476, 16.385], [9.724, 2.23, 11.71], [2.479, 5.083, 14.221], [2.642, 7.338, 18.121], [8.138, 10.17, 17.957], [6.143, 7.563, 14.624], [5.333, 7.786, 16.848], [10.118, 2.832, 15.895], [6.792, 5.246, 18.039], [3.031, 0.363, 18.058], [2.336, 5.698, 16.3]]}, "notes_on_the_results": {"known_limit": "Where our DFT code holds a lanthanide's 4f shell in the core, it uses pslibrary's PAW files with an added f projector. That projector was set by agreement with VASP, so a repeat in VASP isn't wholly independent. "}, "run_times": ["melt and quench of 2 cells with the learned potential PET-MAD, 64 runs (167 atoms): 2,405 to 5,706 s each on 4 vCPUs (AMD EPYC, Intel Xeon).", "r²SCAN relaxation in our DFT code, 128 runs (167 atoms): 357 to 2,439 s each on 16 vCPUs (AMD EPYC, Intel Xeon).", "HSE06 single point in our DFT code, 4 runs (167 atoms): 671 to 1,507 s each on 16 vCPUs (AMD EPYC, Intel Xeon)."]}